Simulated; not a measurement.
{"formula": "K2USnTe4", "space_group": "P2/m", "property": "refractive index and optical absorption", "method": {"name": "r²SCAN+rVV10 by independent particles, moved to HSE06's gap, without excitons, local fields, phonons or spin–orbit coupling", "program": "dft", "known_error": "We have no test on magnets, and in our tests on 54 other crystals with direct gaps over 1.2 eV, it missed the refractive index measured below the gap by 3% on average."}, "notes": ["Spin–orbit coupling, which is left out, splits a partly filled f shell, and may change the gap and this spectrum markedly.", "The onsets share the error of HSE06's gap. We have no test on such magnets, and in our tests on four magnetic dioxides of actinides HSE06 missed the measured gap by 0.3 eV on average.", "The remaining notes are on the crystal's structure and ground state.", "A partly filled 5f shell has several states in r²SCAN, and a calculation can end in one that is up to 0.1 eV per atom above the lowest, with another gap and another ranking of the magnetic orders.", "The ground state's moments on uranium are the spins alone, without the orbital moments that spin–orbit coupling brings. The real moments on uranium, and their order, may be quite different, or they may vanish.", "With moments on an open 5f shell, the gap in r²SCAN+rVV10 was typically one to two thirds of HSE06's in our tests, both without spin–orbit coupling, which may narrow them.", "With spin–orbit coupling a gap in r²SCAN+rVV10 is usually too narrow, so it needn't be nearer the real one than the gap without.", "r²SCAN+rVV10 can choose the wrong magnetic order, or give one to a crystal that really has none."], "caution": "Some of these results are doubtful; see the notes after them.", "structure": {"cell": {"a": 7.977, "b": 4.559, "c": 8.359, "beta": 107.72}, "sites": [["K", "1a", 0, 0, 0], ["K", "1e", 0.5, 0.5, 0], ["U", "1f", 0, 0.5, 0.5], ["Sn", "1g", 0.5, 0, 0.5], ["Te", "2m", 0.2304, 0, 0.7107], ["Te", "2n", 0.2497, 0.5, 0.2899]], "relaxed_in": "r²SCAN+rVV10", "starting_structure": "a calculated one from the Alexandria database"}, "values": {"refractive_index_at_long_wavelengths": 2.79, "electronic_permittivity": 7.77, "refractive_index_at_589_nm": 3.12, "refractive_index_at_589_nm_by_polarisation": {"perpendicular to the ab plane": 2.73, "along b": 3.37, "along a": 3.28}, "birefringence_at_long_wavelengths": 0.466, "birefringence_at_589_nm": 0.649, "abbe_number": null, "onset_of_direct_absorption_at_1_per_μm_eV": 1.55, "onset_above_band_gap_eV": 0.37, "onset_of_direct_absorption_at_10_per_μm_eV": 2.24, "direct_absorption_at_589_nm_per_μm": 8.1, "efficiency_of_an_ideal_solar_cell_0.5_μm_thick_by_direct_absorption_percent": 22.7}, "ground_state": {"method": "r²SCAN+rVV10", "program": "dft", "energy_above_hull_meV_per_atom": 1, "magnetic_order": "antiferromagnetic"}, "notes_on_the_results": {"notes": ["Every transition is moved up by 0.66 eV, which makes the least direct gap 1.23 eV, as in HSE06. The band gap in HSE06 is 1.18 eV, and without phonons nothing is absorbed between the two.", "The transition across r²SCAN+rVV10's least direct gap is forbidden or nearly so: its Kane energy 2|p|²/m is under 0.01 eV. The first transition at that point whose mean Kane energy is 1 eV or more lies 1.87 eV higher.", "Direct absorption that is under 1 per μm, but can still matter in a thick piece, begins at the least direct gap of 1.23 eV.", "Some polarisation reaches 1 per μm at 1.52 eV, and at 2.29 eV all of them do, a spread of 0.77 eV. The first polarisation lies at 3° from a and the last perpendicular to the ab plane, 88° apart.", "Up to 8 eV, the mean ε₂, smoothed by 0.1 eV, has peaks of 11 at 3.4 eV and 11 at 4.4 eV.", "Light of 589 nm lies above the direct gap, so the index there is the real part of a complex one, which we haven't tested and which can change fast with the wavelength. The mean index rises by 0.2043 from 656 to 486 nm, for an Abbe number of 10.4, which doesn't count, since the crystal absorbs at or near those wavelengths.", "Sunlight (AM1.5G) offers 41.0 mA/cm² above the band gap of 1.18 eV, of which a film 500 nm thick on a mirror, with no reflection at its front, absorbs 28.2. With only the radiative loss of a perfect absorber with that gap, a film's efficiency would be 22.7%. That is as uncertain as the absorption near the edge.", "The shift exceeds the gap that it corrects, so the strength of the absorption near the edge is uncertain. Where that absorption is strong, the index is uncertain too, even at long wavelengths. In a magnet one shift for all transitions is crude, and those within an ion's own shell, which colour many such crystals, are missing. With uranium, spin–orbit coupling could lower the edge by anything from almost nothing to about 1.2 eV, and no value from this spectrum is corrected for that. If p, d or f levels of uranium and Te form a band edge, spin–orbit coupling mixes them, which can brighten a weak or forbidden transition, though not one that parity forbids, and can shrink the spread between polarisations. r²SCAN+rVV10 misplaces the f levels of uranium, so the transitions from or to them are unreliable."]}, "run_times": {"this_property": ["HSE06 single point with band energies, 2 runs (16 atoms, 18 k-points, bands at 8 k-points, spin-polarised): 12 to 77 min each on 32 vCPUs.", "PBEsol+U single point, 2 runs (16 atoms, 6 k-points, spin-polarised): 31 to 51 s each on 4 vCPUs (Intel Xeon).", "PBEsol+U search for the lowest filling of the orbitals (16 atoms, 6 k-points, spin-polarised, light settings): 6.0 min on 4 vCPUs (Intel Xeon).", "r²SCAN+rVV10 single point with independent-particle optics, 2 runs (16 atoms, 64 k-points, spin-polarised): 5.2 min (1 k-point for the optics, 52 empty bands) and 52 min (122 empty bands, k·p interpolation between the k-points) on 16 vCPUs.", "Together these used 63 vCPU-hours."]}}